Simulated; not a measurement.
{"formula": "Ba4GaBi8", "space_group": "Pmm2", "property": "electric field gradients and quadrupole couplings", "method": {"name": "r²SCAN+rVV10", "program": "dft", "known_error": "In our tests on 74 crystals, 83 quadrupole couplings of various elements lay typically 10% from the measured ones, and within 25% four times in five, though small ones can be far off."}, "notes": ["The gradients are for atoms at rest. Vzz is the tensor's principal value of largest size. A coupling is the size of eQVzz/h, for the isotope's tabulated quadrupole moment Q (Stone, IAEA, INDC(NDS)-0833, 2021, and for Bi arXiv:2503.19488). A site's number counts its element's sites in the structure's order. The gradients are calculated with harder PAW data than usual, which can change the gradients at elements other than Bi by about a tenth.", "Spin–orbit coupling is left out, which can move the gradients at and beside Bi. In our tests it moved some heavy elements' by next to nothing, and Bi's in Bi₂Se₃ by over half."], "caution": "Some of these results are doubtful; see the notes after them.", "values": {"sites": {"Ba1": {"Vzz_1e21_V_per_m2": -2.54, "asymmetry": 0.68, "isotope": "137Ba", "quadrupole_coupling_size_MHz": 14.5, "highest_NQR_line_MHz": 7.79}, "Ba2": {"Vzz_1e21_V_per_m2": 2.89, "asymmetry": 0.2, "isotope": "137Ba", "quadrupole_coupling_size_MHz": 16.5, "highest_NQR_line_MHz": 8.3}, "Ba3": {"Vzz_1e21_V_per_m2": 1.13, "asymmetry": 0.0, "isotope": "137Ba", "quadrupole_coupling_size_MHz": 6.44, "highest_NQR_line_MHz": 3.22}, "Ba4": {"Vzz_1e21_V_per_m2": -2.22, "asymmetry": 0.34, "isotope": "137Ba", "quadrupole_coupling_size_MHz": 12.7, "highest_NQR_line_MHz": 6.45}, "Ga": {"Vzz_1e21_V_per_m2": 2.14, "asymmetry": 0.64, "isotope": "69Ga", "quadrupole_coupling_size_MHz": 8.87, "highest_NQR_line_MHz": 4.72}, "Bi1": {"Vzz_1e21_V_per_m2": -77.7, "asymmetry": 0.04, "Vzz_axis": "along c", "isotope": "209Bi", "quadrupole_coupling_size_MHz": 793, "highest_NQR_line_MHz": 132}, "Bi2": {"Vzz_1e21_V_per_m2": -77.5, "asymmetry": 0.34, "Vzz_axis": "along b", "isotope": "209Bi", "quadrupole_coupling_size_MHz": 790, "highest_NQR_line_MHz": 130}, "Bi3": {"Vzz_1e21_V_per_m2": -109, "asymmetry": 0.12, "Vzz_axis": "along b", "isotope": "209Bi", "quadrupole_coupling_size_MHz": 1117, "highest_NQR_line_MHz": 186}, "Bi4": {"Vzz_1e21_V_per_m2": -62.6, "asymmetry": 0.39, "Vzz_axis": "along c", "isotope": "209Bi", "quadrupole_coupling_size_MHz": 639, "highest_NQR_line_MHz": 105}, "Bi5": {"Vzz_1e21_V_per_m2": -112, "asymmetry": 0.82, "Vzz_axis": "along b", "isotope": "209Bi", "quadrupole_coupling_size_MHz": 1140, "highest_NQR_line_MHz": 179}, "Bi6": {"Vzz_1e21_V_per_m2": -58.1, "asymmetry": 0.15, "Vzz_axis": "along c", "isotope": "209Bi", "quadrupole_coupling_size_MHz": 592, "highest_NQR_line_MHz": 98.6}, "Bi7": {"Vzz_1e21_V_per_m2": -88.1, "asymmetry": 0.0, "Vzz_axis": "along b", "isotope": "209Bi", "quadrupole_coupling_size_MHz": 899, "highest_NQR_line_MHz": 150}, "Bi8": {"Vzz_1e21_V_per_m2": -82.6, "asymmetry": 0.06, "Vzz_axis": "along c", "isotope": "209Bi", "quadrupole_coupling_size_MHz": 843, "highest_NQR_line_MHz": 140}}}, "structure": {"cell": {"a": 4.729, "b": 5.115, "c": 19.138}, "sites": [["Ba", "1a", 0, 0, 0], ["Ba", "1b", 0, 0.5, 0.4797], ["Ba", "1c", 0.5, 0, 0.1983], ["Ba", "1d", 0.5, 0.5, 0.6991], ["Ga", "1a", 0, 0, 0.7708], ["Bi", "1a", 0, 0, 0.3453], ["Bi", "1a", 0, 0, 0.6215], ["Bi", "1b", 0, 0.5, 0.1567], ["Bi", "1b", 0, 0.5, 0.8549], ["Bi", "1c", 0.5, 0, 0.5091], ["Bi", "1c", 0.5, 0, 0.8543], ["Bi", "1d", 0.5, 0.5, 0.0485], ["Bi", "1d", 0.5, 0.5, 0.3331]], "relaxed_in": "r²SCAN+rVV10", "starting_structure": "a calculated one from the Alexandria database"}, "ground_state": {"method": "r²SCAN+rVV10", "program": "dft", "energy_above_hull_meV_per_atom": 57, "magnetic_order": "none"}, "notes_on_the_results": {"notes": ["At Bi1, a coarser mesh of k-points changes the gradient by 6%.", "At Bi6, a coarser mesh of k-points changes the gradient by 5%.", "At Bi8, a coarser mesh of k-points changes the gradient by 5%.", "By Löwdin's projections, Bi3's p orbital along the axis of Vzz holds 1.40 electrons, and the two across it 0.94 each on average; Bi5's p orbital along the axis of Vzz holds 1.40 electrons, and the two across it 0.93 each on average; Bi7's p orbital along the axis of Vzz holds 1.39 electrons, and the two across it 1.01 each on average. These counts move charge from anions to cations, so they compare only between sites with like neighbours, and to about 0.03 electron. In our tests such counts followed large changes of a gradient, but not always those of about 10%.", "At Ba1, Ba2, Ba3, Ba4 and Ga, a coarser mesh of k-points may change the gradient by up to a quarter, or by 0.04 × 10²¹ V/m² where it is small.", "Where the asymmetry is near 1, Vzz's sign and axis say little."]}, "run_times": {"this_property": ["r²SCAN+rVV10 single point with electric field gradients, 2 runs (13 atoms, 800 eV cutoff): 1.8 min (196 k-points) and 2.9 min (462 k-points) on 16 vCPUs (AMD EPYC).", "r²SCAN+rVV10 single point (13 atoms, 196 k-points): 41 s on 16 vCPUs (AMD EPYC).", "Together these used 85 vCPU-minutes."]}}